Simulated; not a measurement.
{"formula": "Y4AuTe3", "space_group": "Cmmm", "property": "Bader charges", "method": {"name": "r²SCAN+rVV10, with Bader's analysis of the density", "program": "our DFT code", "known_error": "In our tests on over 100 crystals, our DFT code's and VASP's mean charges of an element differed by 0.01 e in the median, and by about 0.3 e at most, in perchlorates, where our DFT code's match a calculation with all the electrons."}, "notes": ["Sites are numbered by element in the order of the structure's list, and are given only where an element's atoms differ by 0.05 e or more.", "A Bader charge is not an oxidation state: in a salt it's usually smaller, and in an alloy it also counts how the atoms share the space.", "Our own script averages the atoms' charges, and gives any maximum of the density on a bond between two like atoms of a non-metal or metalloid to those atoms.", "Electrons between the atoms, as in an electride, count as an atom's unless the density has a maximum there.", "The values leave out spin–orbit coupling."], "structure": {"cell": {"a": 8.877, "b": 12.253, "c": 4.186}, "sites": [["Y", "4g", 0.2737, 0, 0], ["Y", "4j", 0, 0.2627, 0.5], ["Au", "2c", 0.5, 0, 0.5], ["Te", "2d", 0, 0, 0.5], ["Te", "4e", 0.25, 0.25, 0]], "relaxed_in": "r²SCAN+rVV10", "starting_structure": "a calculated one from the Alexandria database"}, "values": {"mean_charges_e": {"Y": 1.72, "Au": -2.39, "Te": -1.49}, "charges_of_unlike_sites_e": {"Te1": -1.42, "Te2": -1.53}, "mean_basin_volumes_Å3": {"Y": 16.8, "Au": 38.7, "Te": 40.6}}, "ground_state": {"method": "r²SCAN+rVV10", "program": "our DFT code", "energy_above_hull_meV_per_atom": 31, "magnetic_order": "none"}, "run_times": {"this_property": ["Our DFT code, r²SCAN+rVV10 single point with Bader charges (8 atoms, 384 k-points): 35 s on 4 vCPUs (AMD EPYC)."]}}